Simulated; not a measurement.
{"formula": "VO2F", "space_group": "Pbcm", "property": "orbital make-up of the electronic states", "method": {"name": "r²SCAN+rVV10, with Löwdin's projections of the states", "program": "our DFT code", "known_error": "In our tests on 61 crystals, our DFT code and VASP agreed within 0.05 eV on a centre and 1 point on a share nine times in ten, but another choice of orbitals often changes a share by 10 to 60% of itself, and typically moves a centre by 0.1 eV, or by 0.3 for an early metal's d and 0.7 for a metal's p."}, "notes": ["Our DFT code projects the states on free atoms' orbitals, made orthogonal by Löwdin's method, and our own script averages over energy, so counts and shares are approximate.", "A shell's centre is the mean energy of the middle 80% of its filled states, over all its element's atoms, and its marks are the means around their 10% and 90% points. Its count includes its share of the bonds, so a formally empty shell has one too.", "What a shell has below the lowest energy that is counted, as in the 2s bands of N, O and F, is left out, so its count can be short.", "Energies are from the valence-band top, and states are counted down to −12 eV. A shell may have gaps between its marks, so its centre is a mean and needn't be a level. Weight in a distant band can pull a mark far out, and the centre too.", "The shares of the highest filled and the lowest empty state are means over any states that are degenerate with them. Those within 0.3 eV can differ, since a flatter band nearby can outweigh that state.", "The rest of the states lies in shells that aren't named, such as most elements' outer s, or in no orbital, as between the atoms. Most metals' empty p shells aren't projected on, so their neighbours' counts and shares take in part of that weight.", "The remaining notes are on the crystal's structure and ground state.", "In our tests on thirteen oxides of pentavalent V, the gap in r²SCAN was from 13% narrower than the measured one to 30% wider, and more often wider."], "structure": {"cell": {"a": 6.943, "b": 5.469, "c": 5.892}, "sites": [["V", "4d", 0.2293, 0.0906, 0.25], ["O", "4c", 0.2892, 0.25, 0], ["O", "4d", 0.0086, 0.0244, 0.25], ["F", "4d", 0.3527, 0.8144, 0.25]], "relaxed_in": "r²SCAN+rVV10", "starting_structure": "a calculated one from the Alexandria database"}, "values": {"filled_shells": {"V 3d": {"electrons_per_atom": 2.9, "centre_eV": -2.97, "lower_mark_eV": -4.1, "upper_mark_eV": -0.9}, "O 2p": {"electrons_per_atom": 4.6, "centre_eV": -1.79, "lower_mark_eV": -3.9, "upper_mark_eV": -0.3}, "F 2p": {"electrons_per_atom": 5.5, "centre_eV": -3.01, "lower_mark_eV": -4.0, "upper_mark_eV": -1.4}}, "shares_within_0.3_eV_of_the_valence_band_top_percent": {"O 2p": 83, "V 3d": 9, "F 2p": 6, "the rest": 2}, "shares_within_0.3_eV_of_the_conduction_band_bottom_percent": {"V 3d": 80, "O 2p": 11, "F 2p": 7, "the rest": 3}, "shares_of_the_highest_filled_state_percent": {"O 2p": 80, "V 3d": 10, "F 2p": 8, "the rest": 2}, "shares_of_the_lowest_empty_state_percent": {"V 3d": 82, "O 2p": 7, "F 2p": 7, "the rest": 4}}, "ground_state": {"method": "r²SCAN+rVV10", "program": "our DFT code", "energy_above_hull_meV_per_atom": 44, "magnetic_order": "none"}, "notes_on_the_results": {"notes": ["The remaining notes are on the crystal's structure and ground state.", "The crystal's relaxation began in space group P2_1/c with 16 atoms in the primitive cell, and ended within 0.03 Å of the higher symmetry of space group Pbcm.", "Another structure of this formula, one from the Materials Project in space group Cc, lies 43 meV per atom below the crystal."]}, "run_times": {"this_property": ["Our DFT code, r²SCAN+rVV10 single point with density of states (16 atoms, 100 k-points, 800-point k-mesh for the density of states): 16 s on 16 vCPUs (Intel Xeon)."]}}